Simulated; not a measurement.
{"material": "amorphous SiO₂/largely crystalline HfO₂ with an oxide layer of 75% Ti and 25% V", "family": "dipole layers between amorphous silica and largely crystalline hafnia", "design": {"dopant": "V", "codopant": "Ti", "share": 75}, "added_cations_1e14_per_cm2": {"Ti": 5.44, "V": 1.81}, "method": "Learned potentials made this structure. NEP89 quenched the two films, and PET-MAD relaxed them, and then, with every mass set to 25 u, melted the middle of the stack at 5000 K, held it at 3200 K for 4.5 ps, cooled it to 1400 K in 9 ps and then to 100 K, and relaxed it. r²SCAN at 500 eV (PAW, Γ point, dipole correction) then relaxed it for up to 12 steps, towards 0.12 eV/Å. Atoms tagged 0 stayed where the potentials put them, and those tagged 2 moved as one body. The undoped stacks' and crystalline oxides' values were calculated beforehand in the DFT code, with the same PAW files. A threshold shift is the vacuum step of a blank, which is the same stack with a layer of HfO₂, less this stack's.", "check_against_measurements": "This method missed its check: for six elements, differences between mean shifts were 0.32 V off, where 0.25 was allowed and predicting no change gives 0.44. That supports a large change's direction, and not its size. The other quantities are unchecked. Measured with Ti alone, in other stacks: about +0.25 V for 1 nm of its oxide (Maeng et al., Applied Physics Letters 96, 082905, 2010). No measured shift was compared for V.", "limits": "There is no silicon channel, gate metal or fixed charge, and the layer was put at the interface by hand. The potentials have no explicit long-range electrostatics. PET-MAD's energies favour large dipoles more than r²SCAN's do, so it probably exaggerates differences between layers. The slab's free faces can set its gap. The melt's height is fixed by an assumed volume for each oxide, which the added thickness mostly repeats.", "note": "This is one small glass. Its step scatters from glass to glass by 0.6 to 1.2 V, depending on the layer, so only the mean of many is a prediction. A state's shares are as the DFT code divides it among the atoms, and another division would give other shares.", "zero_of_the_shifts": "The blank only adds HfO₂ to HfO₂, which should shift nothing, yet its vacuum step lies 0.26 ± 0.05 V from that of the stack with no layer, for an unknown cause. So the zero of these shifts is unsure by about that much, and those from the blank were mostly more negative than the measured ones. This layer's mean shift is negative from the blank and positive from the stack with no layer, so the calculation doesn't show which way it moves a threshold.", "threshold_shift_of_all_cells_V": {"mean": -0.18, "standard_error": 0.066, "cells": 126, "mean_from_the_stack_with_no_layer": 0.095}, "r2SCAN": {"vacuum_step_hafnia_less_silica_eV": -1.949, "slab_gap_eV": 2.16, "highest_filled_state_shares": {"O": 0.94, "Si": 0.01, "Hf": 0.02, "Ti": 0.03, "V": 0.0}, "lowest_empty_state_shares": {"O": 0.25, "Si": 0.0, "Hf": 0.01, "Ti": 0.06, "V": 0.67}, "threshold_shift_V": 0.026, "largest_force_left_eV_per_angstrom": 0.159, "dopants": {"Ti": {"effective_coordination_number": 3.96, "oxygen_bond_angstrom": 1.855, "share_of_its_oxygens_on_Si": 0.19, "share_of_its_oxygens_on_Hf": 0.62}, "V": {"effective_coordination_number": 3.85, "oxygen_bond_angstrom": 1.722, "share_of_its_oxygens_on_Si": 0.14, "share_of_its_oxygens_on_Hf": 0.43}}, "Si_O_Si_bridges": 45, "oxygens_on_one_Si": 6, "O_O_bonds": 0}, "structure_from_the_learned_potentials": {"cell_angstrom": [10.5, 10.5, 29.0], "elements": "O O O O O Si O Si O O O O Si O Si O Si O Si O O O O Si O Si Si Si O Si O O O Si O Si Si O Si Si O O Si O O Si O Si O O O O O O O Si Si O O O O Si O O O O O O Si O O Si O O O O Hf O Hf Hf Hf Hf O O O O O O O Hf O O O O O O Hf O Hf Hf O O O O O O Hf O O O O Hf O Hf O O O Hf O Hf O O O O Hf O O O O O Hf Hf Hf O O Hf Hf O O Hf O Hf Hf Hf Ti V O Ti Ti V Ti O O O O O O O O O O O O O O Ti O Ti O", "tags": "1110100010101001100111111110100100011111110100100011001110100000010000101121112222212122212111212212111121221121212122222211221222121111121121121111111111111111111111111", "positions_angstrom": [[4.486, 1.722, 10.326], [2.414, 7.567, 9.738], [5.886, 5.141, 11.25], [7.817, 4.798, 7.973], [9.583, 1.076, 11.895], [1.522, 1.25, 6.222], [5.402, 3.393, 7.716], [4.64, 0.647, 6.353], [6.736, 10.319, 12.545], [2.52, 8.545, 5.402], [3.918, 4.646, 9.702], [1.077, 5.396, 6.703], [4.511, 0.372, 9.436], [9.558, 6.74, 7.934], [8.636, 4.002, 6.816], [9.645, 0.853, 9.3], [2.209, 6.75, 11.122], [3.071, 0.876, 6.108], [10.462, 2.067, 8.575], [3.611, 6.217, 11.731], [1.76, 7.806, 12.252], [7.76, 6.522, 10.106], [2.91, 0.881, 12.21], [0.185, 4.228, 10.68], [0.86, 9.937, 13.642], [0.488, 8.739, 12.606], [6.659, 9.442, 11.2], [1.106, 8.886, 6.119], [7.293, 6.022, 13.067], [4.436, 5.568, 5.721], [0.708, 10.421, 5.659], [0.663, 2.943, 9.793], [4.964, 9.688, 5.719], [10.241, 6.297, 6.514], [1.336, 2.779, 5.616], [6.602, 1.177, 13.423], [4.303, 4.862, 11.234], [8.062, 9.722, 10.459], [4.039, 1.992, 11.879], [9.451, 0.016, 10.688], [9.897, 3.69, 12.003], [9.622, 4.933, 9.75], [2.011, 4.146, 6.249], [10.457, 9.32, 11.178], [1.316, 8.785, 7.746], [4.153, 4.334, 8.2], [7.751, 2.292, 13.124], [5.995, 3.208, 6.192], [0.04, 7.7, 5.736], [4.352, 5.691, 7.342], [1.03, 4.976, 14.574], [6.502, 0.696, 14.958], [7.597, 3.036, 6.086], [9.241, 5.176, 5.847], [3.042, 10.169, 9.359], [9.349, 2.381, 12.82], [6.881, 6.398, 11.492], [9.753, 3.099, 7.558], [6.354, 7.914, 11.638], [5.626, 4.54, 5.327], [3.855, 8.33, 7.641], [4.02, 8.399, 6.011], [4.667, 7.1, 5.275], [5.421, 1.825, 5.587], [1.115, 1.322, 7.767], [5.488, 9.83, 10.175], [2.792, 3.655, 7.602], [5.012, 0.698, 7.937], [2.661, 8.774, 8.663], [3.067, 4.83, 5.207], [3.709, 3.577, 11.979], [8.626, 5.834, 8.902], [5.633, 8.475, 19.633], [5.715, 0.417, 20.171], [2.244, 2.094, 23.792], [1.269, 3.021, 18.701], [5.713, 1.764, 18.723], [3.814, 2.682, 18.927], [7.494, 8.492, 23.365], [2.243, 5.906, 22.27], [0.494, 8.493, 23.368], [0.494, 3.242, 23.367], [7.494, 7.019, 21.977], [7.307, 0.36, 18.191], [0.493, 9.744, 21.783], [3.755, 7.272, 18.622], [0.495, 1.77, 21.977], [5.745, 7.347, 23.791], [0.494, 4.493, 21.784], [4.18, 4.513, 19.657], [9.242, 9.786, 23.738], [10.493, 8.637, 18.022], [2.329, 5.264, 20.125], [9.678, 3.384, 16.806], [9.243, 2.094, 23.791], [9.172, 0.436, 20.01], [3.995, 8.492, 23.368], [7.493, 1.769, 21.977], [2.375, 1.599, 17.882], [5.743, 5.905, 22.269], [4.448, 0.974, 17.293], [4.844, 4.909, 14.614], [5.863, 3.248, 20.108], [9.27, 8.388, 20.172], [2.244, 7.345, 23.793], [2.276, 2.499, 13.978], [5.743, 0.656, 22.267], [9.244, 7.345, 23.792], [4.789, 5.044, 17.646], [1.866, 8.203, 19.929], [3.992, 4.492, 21.786], [0.507, 9.747, 19.707], [7.493, 9.743, 21.781], [1.888, 7.52, 17.762], [3.992, 9.742, 21.784], [3.636, 10.144, 14.614], [2.241, 9.787, 23.741], [2.243, 0.657, 22.268], [0.494, 7.02, 21.978], [9.244, 0.657, 22.266], [5.744, 2.096, 23.792], [5.743, 4.537, 23.743], [9.334, 0.276, 16.404], [9.16, 5.723, 20.143], [7.494, 3.241, 23.368], [3.994, 1.77, 21.978], [9.37, 5.958, 15.784], [3.993, 7.018, 21.981], [7.492, 4.492, 21.784], [2.241, 4.536, 23.744], [7.559, 4.259, 19.664], [9.244, 5.906, 22.268], [7.4, 9.489, 19.682], [9.277, 3.164, 19.61], [0.47, 0.665, 18.173], [8.994, 1.566, 18.188], [3.635, 9.137, 19.666], [9.243, 4.535, 23.741], [2.315, 0.359, 20.062], [5.078, 10.215, 15.911], [5.744, 9.787, 23.74], [0.477, 4.497, 19.625], [5.734, 7.06, 18.067], [3.994, 3.241, 23.368], [2.283, 0.588, 13.922], [6.474, 5.455, 14.57], [2.682, 6.218, 16.378], [0.3, 6.669, 14.828], [1.099, 3.174, 15.039], [8.58, 4.622, 16.509], [0.371, 10.052, 16.496], [2.592, 9.54, 17.82], [1.275, 5.402, 11.012], [10.083, 7.632, 13.439], [7.683, 7.906, 18.29], [7.313, 2.863, 18.035], [6.531, 6.548, 15.762], [7.42, 4.122, 15.292], [7.906, 5.409, 17.928], [0.919, 8.079, 15.845], [10.117, 2.406, 14.232], [5.225, 1.862, 12.963], [5.86, 5.761, 19.978], [0.395, 6.108, 18.309], [2.608, 3.348, 16.458], [9.296, 7.196, 18.834], [5.365, 8.544, 16.81], [3.678, 4.804, 16.186], [1.544, 0.971, 15.926]]}, "structure_after_r2SCAN": {"cell_angstrom": [10.5, 10.5, 29.0], "elements": "O O O O O Si O Si O O O O Si O Si O Si O Si O O O O Si O Si Si Si O Si O O O Si O Si Si O Si Si O O Si O O Si O Si O O O O O O O Si Si O O O O Si O O O O O O Si O O Si O O O O Hf O Hf Hf Hf Hf O O O O O O O Hf O O O O O O Hf O Hf Hf O O O O O O Hf O O O O Hf O Hf O O O Hf O Hf O O O O Hf O O O O O Hf Hf Hf O O Hf Hf O O Hf O Hf Hf Hf Ti V O Ti Ti V Ti O O O O O O O O O O O O O O Ti O Ti O", "tags": "1110100010101001100111111110100100011111110100100011001110100000010000101121112222212122212111212212111121221121212122222211221222121111121121121111111111111111111111111", "positions_angstrom": [[4.328, 1.932, 10.123], [2.376, 7.6, 9.754], [5.93, 5.287, 11.259], [7.817, 4.798, 7.973], [9.6, 1.147, 11.86], [1.522, 1.25, 6.222], [5.402, 3.393, 7.716], [4.64, 0.647, 6.353], [6.885, 10.303, 12.716], [2.52, 8.545, 5.402], [3.956, 4.764, 9.684], [1.077, 5.396, 6.703], [4.468, 0.474, 9.431], [9.558, 6.74, 7.934], [8.636, 4.002, 6.816], [9.616, 0.875, 9.271], [2.184, 6.792, 11.138], [3.071, 0.876, 6.108], [10.462, 2.067, 8.575], [3.614, 6.329, 11.723], [1.713, 7.842, 12.283], [7.755, 6.648, 10.004], [2.938, 1.099, 12.098], [0.178, 4.253, 10.69], [0.902, 10.127, 13.554], [0.501, 8.887, 12.579], [6.658, 9.579, 11.29], [1.106, 8.886, 6.119], [7.538, 6.237, 12.905], [4.436, 5.568, 5.721], [0.708, 10.421, 5.659], [0.643, 2.97, 9.792], [4.964, 9.688, 5.719], [10.241, 6.297, 6.514], [1.336, 2.779, 5.616], [6.631, 1.248, 13.436], [4.352, 5.007, 11.208], [8.037, 9.807, 10.489], [4.109, 2.15, 11.725], [9.439, 0.078, 10.672], [9.902, 3.742, 12.025], [9.566, 4.954, 9.815], [2.011, 4.146, 6.249], [10.479, 9.397, 11.129], [1.316, 8.785, 7.746], [4.153, 4.334, 8.2], [7.89, 2.281, 13.311], [5.995, 3.208, 6.192], [0.04, 7.7, 5.736], [4.352, 5.691, 7.342], [1.206, 5.228, 14.448], [6.216, 0.956, 14.958], [7.597, 3.036, 6.086], [9.241, 5.176, 5.847], [3.056, 10.166, 9.363], [9.441, 2.41, 12.85], [6.92, 6.557, 11.395], [9.753, 3.099, 7.558], [6.295, 8.027, 11.56], [5.626, 4.54, 5.327], [3.855, 8.33, 7.641], [4.02, 8.399, 6.011], [4.667, 7.1, 5.275], [5.421, 1.825, 5.587], [1.115, 1.322, 7.767], [5.467, 10.135, 10.373], [2.792, 3.655, 7.602], [5.012, 0.698, 7.937], [2.661, 8.774, 8.663], [3.067, 4.83, 5.207], [3.821, 3.717, 11.967], [8.626, 5.834, 8.902], [5.938, 8.926, 19.377], [6.002, 0.876, 19.989], [2.533, 2.551, 23.613], [1.468, 3.441, 18.566], [5.983, 2.236, 18.531], [4.058, 3.192, 18.787], [7.783, 8.949, 23.186], [2.531, 6.362, 22.091], [0.782, 8.95, 23.189], [0.783, 3.698, 23.188], [7.783, 7.476, 21.798], [7.632, 0.881, 18.08], [0.782, 10.2, 21.604], [4.086, 7.542, 18.518], [0.783, 2.227, 21.799], [6.033, 7.804, 23.612], [0.783, 4.95, 21.606], [4.445, 5.029, 19.468], [9.53, 10.243, 23.56], [10.823, 9.036, 17.845], [2.58, 5.71, 19.951], [9.942, 3.706, 16.64], [9.531, 2.551, 23.612], [9.492, 0.885, 19.867], [4.283, 8.948, 23.19], [7.781, 2.226, 21.798], [2.628, 2.067, 17.781], [6.032, 6.362, 22.09], [4.63, 1.355, 17.277], [5.102, 5.217, 14.458], [6.132, 3.703, 19.91], [9.55, 8.827, 19.977], [2.532, 7.802, 23.615], [2.542, 2.752, 13.909], [6.031, 1.113, 22.088], [9.532, 7.802, 23.614], [5.117, 5.392, 17.445], [2.17, 8.632, 19.69], [4.28, 4.948, 21.607], [0.77, 10.155, 19.54], [7.782, 10.199, 21.602], [2.218, 7.836, 17.593], [4.28, 10.198, 21.605], [3.595, 10.247, 14.397], [2.53, 10.244, 23.563], [2.531, 1.113, 22.089], [0.782, 7.476, 21.799], [9.532, 1.114, 22.087], [6.032, 2.553, 23.613], [6.031, 4.994, 23.565], [9.556, 0.651, 16.264], [9.437, 6.184, 19.977], [7.782, 3.698, 23.189], [4.282, 2.226, 21.8], [9.584, 6.2, 15.732], [4.282, 7.475, 21.802], [7.78, 4.949, 21.605], [2.529, 4.993, 23.565], [7.814, 4.719, 19.508], [9.532, 6.363, 22.09], [7.685, 9.959, 19.496], [9.526, 3.618, 19.474], [0.754, 1.033, 18.0], [9.32, 2.036, 18.053], [3.955, 9.521, 19.476], [9.532, 4.992, 23.562], [2.62, 0.758, 19.809], [4.816, 10.406, 15.913], [6.033, 10.244, 23.562], [0.731, 4.95, 19.474], [6.086, 7.423, 17.859], [4.282, 3.698, 23.19], [2.313, 0.823, 13.793], [6.738, 5.732, 14.418], [2.976, 6.523, 16.231], [0.486, 6.923, 14.724], [1.323, 3.428, 14.901], [8.741, 4.892, 16.43], [0.562, 10.39, 16.326], [3.095, 9.778, 17.502], [1.273, 5.432, 11.012], [10.056, 7.872, 13.463], [7.988, 8.403, 18.073], [7.614, 3.374, 17.806], [6.865, 6.841, 15.588], [7.677, 4.386, 15.142], [8.117, 5.89, 17.807], [1.164, 8.314, 15.704], [10.421, 2.433, 14.13], [5.431, 1.913, 12.6], [6.165, 6.217, 19.83], [0.654, 6.516, 18.131], [2.839, 3.687, 16.317], [9.563, 7.622, 18.633], [5.59, 8.78, 16.555], [3.966, 5.112, 16.027], [1.796, 1.27, 15.81]]}, "run_times": ["melt and quench of 2 cells with the learned potential PET-MAD, 64 runs (169 atoms): 1,965 to 6,290 s each on 4 vCPUs (AMD EPYC, Intel Xeon).", "r²SCAN relaxation, 128 runs (169 atoms): 113 to 1,026 s each on 16 vCPUs (AMD EPYC, Intel Xeon).", "HSE06 single point, 4 runs (169 atoms): 698 to 1,092 s each on 16 vCPUs (AMD EPYC, Intel Xeon)."]}